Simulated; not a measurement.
{"formula": "C2H5N4O3PZn", "space_group": "C2/c", "property": "electric field gradients and quadrupole couplings", "method": {"name": "r²SCAN+rVV10", "program": "dft", "known_error": "In our tests on 74 crystals, 83 quadrupole couplings of various elements lay typically 10% from the measured ones, and within 25% four times in five, though small ones can be far off."}, "notes": ["The gradients are for atoms at rest. Vzz is the tensor's principal value of largest size. A coupling is the size of eQVzz/h, for the isotope's tabulated quadrupole moment Q (Stone, IAEA, INDC(NDS)-0833, 2021). A site's number counts its element's sites in the structure's order.", "Our tests had no ²H, and no ¹⁴N in a molecule. Where water or a CH₃, NH₃ or NH₄ group turns, a measured coupling is an average, and can be far smaller.", "The remaining notes are on the crystal's structure and ground state.", "The gap in r²SCAN+rVV10 is typically 20 to 30% too narrow, by our tests."], "caution": "Some of these results are doubtful; see the notes after them.", "values": {"sites": {"Zn": {"Vzz_1e21_V_per_m2": 1.76, "asymmetry": 0.71, "isotope": "67Zn", "quadrupole_coupling_size_MHz": 5.2, "highest_NQR_line_MHz": 1.44}, "C1": {"Vzz_1e21_V_per_m2": 2.54, "asymmetry": 0.33}, "C2": {"Vzz_1e21_V_per_m2": -3.32, "asymmetry": 0.18}, "P": {"Vzz_1e21_V_per_m2": -1.62, "asymmetry": 0.89}, "O1": {"Vzz_1e21_V_per_m2": 8.39, "asymmetry": 0.4, "isotope": "17O", "quadrupole_coupling_size_MHz": 5.19, "highest_NQR_line_MHz": 1.51}, "O2": {"Vzz_1e21_V_per_m2": 8.59, "asymmetry": 0.32, "isotope": "17O", "quadrupole_coupling_size_MHz": 5.31, "highest_NQR_line_MHz": 1.56}, "O3": {"Vzz_1e21_V_per_m2": 8.62, "asymmetry": 0.28, "isotope": "17O", "quadrupole_coupling_size_MHz": 5.33, "highest_NQR_line_MHz": 1.58}, "N1": {"Vzz_1e21_V_per_m2": -8.36, "asymmetry": 0.32, "Vzz_axis": "at 87° to the line to its nearest atom, an H", "isotope": "14N", "quadrupole_coupling_size_MHz": 4.13, "highest_NQR_line_MHz": 3.43}, "N2": {"Vzz_1e21_V_per_m2": 2.0, "asymmetry": 0.31, "Vzz_axis": "at 88° to its shortest bond (to C)", "isotope": "14N", "quadrupole_coupling_size_MHz": 0.986, "highest_NQR_line_MHz": 0.816}, "N3": {"Vzz_1e21_V_per_m2": -7.26, "asymmetry": 0.36, "Vzz_axis": "at 89° to the line to its nearest atom, an H", "isotope": "14N", "quadrupole_coupling_size_MHz": 3.59, "highest_NQR_line_MHz": 3.01}, "N4": {"Vzz_1e21_V_per_m2": 7.5, "asymmetry": 0.06, "Vzz_axis": "at 30° to its shortest bond (to C)", "isotope": "14N", "quadrupole_coupling_size_MHz": 3.71, "highest_NQR_line_MHz": 2.84}, "H1": {"Vzz_1e21_V_per_m2": 3.23, "asymmetry": 0.19, "isotope": "2H", "quadrupole_coupling_size_MHz": 0.223, "highest_NQR_line_MHz": 0.178}, "H2": {"Vzz_1e21_V_per_m2": 3.69, "asymmetry": 0.18, "isotope": "2H", "quadrupole_coupling_size_MHz": 0.255, "highest_NQR_line_MHz": 0.202}, "H3": {"Vzz_1e21_V_per_m2": 3.46, "asymmetry": 0.15, "isotope": "2H", "quadrupole_coupling_size_MHz": 0.239, "highest_NQR_line_MHz": 0.188}, "H4": {"Vzz_1e21_V_per_m2": 3.41, "asymmetry": 0.16, "isotope": "2H", "quadrupole_coupling_size_MHz": 0.236, "highest_NQR_line_MHz": 0.186}, "H5": {"Vzz_1e21_V_per_m2": 1.71, "asymmetry": 0.06, "isotope": "2H", "quadrupole_coupling_size_MHz": 0.118, "highest_NQR_line_MHz": 0.09}}}, "structure": {"cell": {"a": 13.958, "b": 10.515, "c": 10.262, "beta": 116.22}, "sites": [["Zn", "8f", 0.0861, 0.141, 0.4573], ["C", "8f", 0.1177, 0.3685, 0.9317], ["C", "8f", 0.123, 0.419, 0.3947], ["P", "8f", 0.1472, 0.0295, 0.2255], ["O", "8f", 0.0696, 0.1245, 0.1158], ["O", "8f", 0.1455, 0.1021, 0.6612], ["O", "8f", 0.1338, 0.0153, 0.3641], ["N", "8f", 0.1045, 0.3828, 0.0523], ["N", "8f", 0.1203, 0.3116, 0.4229], ["N", "8f", 0.1205, 0.2524, 0.8846], ["N", "8f", 0.1266, 0.4672, 0.8539], ["H", "8f", 0.1021, 0.3039, 0.108], ["H", "8f", 0.1096, 0.469, 0.0977], ["H", "8f", 0.1126, 0.175, 0.9377], ["H", "8f", 0.129, 0.2359, 0.793], ["H", "8f", 0.248, 0.0831, 0.2632]], "relaxed_in": "r²SCAN+rVV10", "starting_structure": "a measured one from the Crystallography Open Database"}, "ground_state": {"method": "r²SCAN+rVV10", "program": "dft", "energy_above_hull_meV_per_atom": 122, "magnetic_order": "none"}, "notes_on_the_results": {"notes": ["By Löwdin's projections, N1's p orbital along the axis of Vzz holds 1.68 electrons, and the two across it 1.29 each on average; N3's p orbital along the axis of Vzz holds 1.64 electrons, and the two across it 1.29 each on average; N4's p orbital along the axis of Vzz holds 1.11 electrons, and the two across it 1.49 each on average. These counts move charge from anions to cations, so they compare only between sites with like neighbours, and to about 0.03 electron. In our tests such counts followed large changes of a gradient, but not always those of about 10%.", "Where the asymmetry is near 1, Vzz's sign and axis say little.", "The remaining notes are on the crystal's structure and ground state.", "Its volume ends 6% smaller than in the measured structure from which it began. The calculation leaves out thermal and zero-point expansion."]}, "run_times": {"this_property": ["r²SCAN+rVV10 single point with electric field gradients (64 atoms, 60 k-points): 15 s on 16 vCPUs (AMD EPYC).", "r²SCAN+rVV10 single point (64 atoms, 60 k-points): 44 s on 16 vCPUs (Intel Xeon).", "Together these used 16 vCPU-minutes."]}}